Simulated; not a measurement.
{"formula": "TiP2O6F2", "space_group": "P-3m1", "property": "relaxed structure and formation energy", "method": {"name": "r²SCAN+rVV10", "program": "dft", "known_error": "On layered crystals in our tests, it missed measured formation enthalpies by 0.08 eV per atom and volumes by 1.9% on average. Its competing phases and elements may have used any of our builds. Put on one zero, their energies agreed within 0.13 meV per atom in nine of ten, but about one magnetic run in fifty ended in another state."}, "notes": ["The hull is built from a list of measured and predicted phases of these elements, in the same method. Most of those were relaxed by a learned potential and then loosely by DFT, which in a few left the potential's cell as it was.", "In our tests the cohesive energies of 22 transition metals missed by 0.4 eV per atom on average, and a compound carries its elements' errors in proportion.", "Our list of phases has no other structure of this formula, so none was compared.", "The gap in r²SCAN+rVV10 is typically 20 to 30% too narrow, by our tests."], "caution": "Some of these results are doubtful; see the notes after them.", "values": {"formation_energy_eV_per_atom": -2.827, "energy_above_hull_meV_per_atom": 0, "cohesive_energy_eV_per_atom": 5.63, "band_gap_eV": 2.8, "gap_is_direct": true, "least_direct_gap_eV": 2.8, "density_g_per_cm3": 2.95, "volume_Å3_per_atom": 12.49, "magnetic_order": "none", "dimensions_of_bonding": 2, "is_polar": false, "nearest_neighbours_Å": {"P–O": 1.51, "P–F": 1.55, "Ti–O": 1.93}, "neighbours": {"Ti": "6 O at 1.93 Å [TiO₆ octahedron]", "P": "3 O at 1.51 Å and 1 F at 1.55 Å", "O": "1 P at 1.51 Å and 1 Ti at 1.93 Å (P–O–Ti 160°)", "F": "1 P at 1.55 Å"}, "lowest_mixture_of_other_formulas": [{"formula": "TiP2O7", "space_group": "P2_1/c", "share_of_atoms": 0.779, "formation_energy_eV_per_atom": -2.725, "structure_is_by_analogy": true}, {"formula": "PF5", "space_group": "P6_3/mmc", "share_of_atoms": 0.156, "formation_energy_eV_per_atom": -2.827, "structure_is_from": "the Materials Project"}, {"formula": "TiF4", "space_group": "P-42_1m", "share_of_atoms": 0.065, "formation_energy_eV_per_atom": -3.656, "structure_is_from": "our own calculations"}], "energy_above_that_mixture_meV_per_atom": -25}, "structure": {"cell": {"a": 5.239, "c": 5.78}, "sites": [["Ti", "1a", 0, 0, 0], ["P", "2d", "1/3", "2/3", 0.2616], ["O", "6i", 0.173, 0.827, 0.1934], ["F", "2d", "1/3", "2/3", 0.5293]], "relaxed_in": "r²SCAN+rVV10", "before_relaxation": {"source": "a calculated one, made by putting other elements into a structure from the Materials Project or the Crystallography Open Database and relaxing it with the learned potential PET-OMat", "space_group": "P-3m1", "cell": {"a": 5.29, "c": 6.58}, "sites": [["Ti", "1a", 0, 0, 0], ["P", "2d", "1/3", "2/3", 0.2323], ["O", "6i", 0.1734, 0.8266, 0.1712], ["F", "2d", "1/3", "2/3", 0.4702]]}}, "notes_on_the_results": {"notes": ["DFT reaches this structure both by itself and after a learned potential has taken the relaxation's first steps. Its relaxation looked for no distortion of lower symmetry, except any that an order of spins or orbitals brings. A separate calculation of its harmonic phonons, in the same method, gave an imaginary mode. That may mean that the crystal would distort at 0 K. These values are for the structure as given.", "Through its 6 O, Ti shares corners with 6 P. Through its 3 O and 1 F, P shares corners with 3 Ti.", "The strongest bonds, judged by their lengths, form layers, and the shortest contact between those is F–F at 3.04 Å.", "The formation energy is relative to ω-Ti (lower in r²SCAN+rVV10 than its usual form), black P (measured enthalpies usually start from red P or else from white P, which lies higher), O₂ molecules and F₂ molecules.", "The relaxed crystal is itself among the listed phases, one from OQMD.", "No moments survive from a start with parallel spins.", "The band gap is direct, at Γ."]}, "run_times": {"relaxation_and_ground_state": ["r²SCAN+rVV10 single point, 2 runs (11 atoms, spin-polarised): 11 s (100 k-points) and 11 s (72 k-points) on 4 vCPUs (AMD EPYC).", "r²SCAN+rVV10 relaxation, 3 runs (11 atoms): from 13 s (36 k-points, 8 steps) to 19 s (100 k-points, 9 steps) on 4 vCPUs (AMD EPYC), summing to 45 s.", "r²SCAN+rVV10 relaxation (11 atoms, 336 k-points, 2 steps): 3 s on 16 vCPUs (AMD EPYC).", "r²SCAN+rVV10 single point with band energies, 2 runs (11 atoms, 100 k-points): 8 s (bands at 4 k-points) and 11 s (bands at 78 k-points) on 4 vCPUs (AMD EPYC).", "Together these used 6.5 vCPU-minutes."]}}